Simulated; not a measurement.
{"step": "Al(C2H5)3Br* → Al(C2H5)3* + Br*", "face": "γ-TiAl(110)", "about": "Part of a network of reactions for the thermal atomic layer deposition of TiAl on itself. The slab was cut from the crystal at rev-vdW-DF2's lattice (a = 2.808, c = 4.064 Å), and is 8.4 Å thick, with its lowest 57% of atoms held and Al outermost. Its indices are those of the usual four-atom cell, whose a is √2 times that one. In rev-vdW-DF2 it had the lowest surface energy, by only 1 to 3%, of 8 endings of 5 low-index faces that aren't polar, each in its smallest cell, at chemical potentials midway between those of the film's equilibria with its two neighbouring solids. In rev-vdW-DF2's tests of this slab with Cl, CO and an adatom, a finer k-mesh than the energies' moved an energy of adsorption by up to 0.02 eV (1.3%), a wider cell (where the site was the same) by 0.02 eV (1.4%), and more held layers by 0.09 eV (6.0%), where the percentages are of those energies' mean size. The film is taken to be this form of the crystal, though it may grow in another, or be amorphous. The clean slab has no moment in rev-vdW-DF2, but r²SCAN+rVV10 has a magnetic state that is 5 meV an atom lower, which isn't used.", "method": "Plane-wave PAW DFT in our DFT code. rev-vdW-DF2 made the structures and vibrations, from starts that learned potentials proposed, and r²SCAN+rVV10, optB88-vdW and RPBE are single points on those structures. optB88-vdW is close kin to rev-vdW-DF2, so their agreement shows little, and RPBE has no dispersion, so it binds large fragments too weakly. A star marks what is adsorbed. Each fragment is alone in its cell on a clean face, where a film that grows is crowded and rough. Energies are electronic, with no zero-point energy unless they say so. The slab is Al48Ti36, with its lowest 48 atoms held, in a cell of 1.37 nm² by 30 Å, with a dipole correction. Its k-mesh is 2×2 shifted for structures and 3×3 for energies, which are extrapolated from a Gaussian smearing of 0.2 eV. Each energy had a search for lower electronic states. rev-vdW-DF2's also tested for a magnet, and the other methods have spin only where it found one. Wavenumbers are with the slab held still, so by the reduced mass the stretch of a bond to one of its atoms is too low, by up to about half where that atom is much the lighter. Reactants and products are each at their lowest found, and apart, from runs that aren't among those timed here. For a metal complex that any cycle doses, a whole silane, H2, O2, O3 and N2O, that is only among the forms in which it lands from the gas. Atoms count as bonded within 1.22 times the sum of their covalent radii plus 0.1 Å, and hollows of different stacking aren't told apart.", "search": "The learned potential PET-MAD began 18 scans and 40 guesses with the bonds half made, and refined the lowest, which it also tried at 24 other places. Another learned potential climbed from 32 copies of the lowest tops. DFT tried 2 of the lowest paths, and a lower one may exist. Moves between sites and conformers are taken to be faster than the step. One calculator jumped between all these structures, which is the likely cause of any warning on its trajectory's energy.", "known_errors": ["Against 15 barriers of small molecules on Ru, Rh, Ir and NiAl, derived from measurements (three are those of functionals that match molecular beams, one of them RPBE), the mean absolute error was 0.41 eV (46% of the mean size) in rev-vdW-DF2, 0.50 (55%) in r²SCAN+rVV10, 0.35 (39%) in optB88-vdW and 0.16 (18%) in RPBE. On average rev-vdW-DF2 put the 7 from the gas 0.56 eV (77%) too low, the 5 splittings on the surface 0.29 eV (31%) too low and the 3 recombinations 0.28 eV (22%) too high. In rev-vdW-DF2, 29 differences between them of over 0.2 eV (0.87 on average) were 58% off, and 86% had the right sign. So rev-vdW-DF2 missed our pass mark (0.2 eV and 25%, with differences under 50% off and 85% right in sign). RPBE met it. Trends between faces are barely tested. No measured case had a halogen, a precursor or a large ligand, or was on Mo or a silicide.", "In all 26 whole reactions that were checked against tabulated enthalpies (of metal halides, carbonyls and RuO₄), all four methods put the way from the gaseous precursor to the film too far uphill, by a mean 1.6 to 1.9 eV a molecule (47% to 57% of the mean size). Their spread doesn't show this error, and how it's shared among the steps is unknown.", "A random 162 steps were searched again on PET-MAD alone, about three times as hard and from another seed. In rev-vdW-DF2 its top was over 0.1 eV lower (about 14% of a typical barrier) in 24, and that much higher in 11. Only 10 of the lower ones were converged saddles that lead to the products, and those were at most 0.5 eV lower.", "As a test of the program alone, VASP made r²SCAN+rVV10 single points on the same structures for 1099 steps of smaller fragments without spin. Its barriers differed from our DFT code's by a mean 0.004 eV (0.6% of their mean size), and by at most 0.03."], "outcome": "The top is a saddle that was converged on DFT's forces, with a negative curvature along its mode. DFT relaxations from its two sides gave the structures before and after it. Those could stop at 0.05 eV/Å, so either may be a shelf and no true minimum.", "top_above_the_reactants_eV": {"rev-vdW-DF2": 0.43, "r²SCAN+rVV10": 0.52, "optB88-vdW": 0.43, "RPBE": 0.43, "range": "0.09 eV, 20% of their mean size (0.09 eV without RPBE)"}, "reaction_energy_eV": {"rev-vdW-DF2": -0.11, "r²SCAN+rVV10": -0.22, "optB88-vdW": 0.04, "RPBE": 0.24, "range": "0.46 eV, 302% of their mean size (0.26 eV without RPBE)", "signs": "differ"}, "rates": {"about": "By transition-state theory, at kT/h over the highest in free energy of the top and the two sides, with no tunnelling, diffusion or count of equivalent paths. Where two fragments meet, a constant is per site, and is to be multiplied by both coverages. The adsorbate's atoms vibrate harmonically on a rigid slab, with imaginary modes and those under 50 cm⁻¹ raised to that, which understates the entropy of what is loosely bound.", "°C": [200, 300, 400], "forward": {"rev-vdW-DF2_zero_point_change_to_the_top_eV": 0.0, "rev-vdW-DF2_prefactor_over_the_top_at_300_°C_per_s": "1.2e+13", "log10_rate_constant_per_s": {"rev-vdW-DF2": [8.5, 9.3, 9.9], "r²SCAN+rVV10": [7.5, 8.5, 9.2], "optB88-vdW": [8.5, 9.3, 9.9], "RPBE": [8.4, 9.3, 9.8], "range": [1.0, 0.8, 0.7], "range_without_RPBE": [1.0, 0.8, 0.7]}}, "backward": {"rev-vdW-DF2_zero_point_change_to_the_top_eV": 0.0, "rev-vdW-DF2_prefactor_over_the_top_at_300_°C_per_s": "7.2e+13", "log10_rate_constant_per_s": {"rev-vdW-DF2": [8.1, 9.1, 9.8], "r²SCAN+rVV10": [6.0, 7.4, 8.4], "optB88-vdW": [9.7, 10.4, 11.0], "RPBE": [11.8, 12.2, 12.5], "range": [5.8, 4.8, 4.1], "range_without_RPBE": [3.7, 3.0, 2.6]}}}, "in_rev-vdW-DF2": {"apart": {"Al(C2H5)3Br*": "Br to 1 Al; C to 1 Al", "Al(C2H5)3*": "Al to 2 Al and 1 Ti; C to 1 Al (×2)", "Br*": "Br to 2 Al"}, "along_the_path": {"before": {"eV_against_the_top_on_the_structures_mesh": -0.26, "parting_Al1–Br2_Å": 2.64, "bonded": "Br to 1 Al"}, "top": {"eV_against_the_top_on_the_structures_mesh": 0.0, "parting_Al1–Br2_Å": 3.4, "bonded": "Br to 2 Al"}, "after": {"eV_against_the_top_on_the_structures_mesh": -0.03, "parting_Al1–Br2_Å": 3.93, "bonded": "Br to 2 Al"}}, "at_the_top": {"bonds_to_the_slab_Å": {"Br2–Al(s)": [2.48, 2.9]}, "own_bonds_Å": {"Al1–C3": 1.98, "C3–C6": 1.54, "Al1–C10": 1.98, "C10–C13": 1.54, "Al1–C17": 2.01, "C17–C20": 1.53}, "bader_charge_e": -0.88, "bader_charges_e": {"Al1": 2.21, "Br2": -0.78, "C3": -0.67, "C6": 0.03, "C10": -0.68, "C13": 0.03, "C17": -0.67, "C20": 0.03}, "work_function_eV": {"clean": 4.29, "with_it": 4.35}, "largest_move_of_a_slab_atom_Å": 0.11, "wavenumbers_cm-1": "42i 16 27 30 38 44 59 64 76 81 102 115 120 140 143 178 192 198 240 269 310 467 533 595 615 627 682 881 890 896 905 931 935 976 978 982 1100 1171 1175 1200 1209 1212 1353 1361 1365 1390 1391 1396 1437 1439 1442 1446 1454 1456 2827 2883 2888 2892 2903 2904 2911 2935 2950 2956 2962 2964 2970 2971 2997", "structure_Å": "Al1 0.00 0.00 3.76; Br2 2.41 -1.93 2.33; C3 1.57 0.55 4.82; H4 1.18 1.06 5.72; H5 2.11 -0.33 5.20; C6 2.55 1.49 4.09; H7 2.04 2.39 3.70; H8 3.03 0.99 3.24; H9 3.36 1.85 4.75; C10 -1.03 -1.69 3.90; H11 -0.77 -2.17 4.86; H12 -0.66 -2.38 3.12; C13 -2.55 -1.54 3.78; H14 -3.08 -2.50 3.88; H15 -2.97 -0.86 4.54; H16 -2.85 -1.12 2.79; C17 -0.87 1.54 2.79; H18 -1.82 1.17 2.35; H19 -0.17 1.79 1.97; C20 -1.12 2.78 3.66; H21 -0.20 3.14 4.14; H22 -1.85 2.57 4.46; H23 -1.53 3.63 3.08; Al(s) 2.50 -0.84 0.10; Al(s) 2.50 -3.71 0.04"}}, "run_times": ["a search for a fragment's poses with the learned potential PET-MAD (107 atoms): 1,187 s on 16 vCPUs (AMD EPYC).", "a search for a step's saddles with the learned potential PET-MAD (107 atoms): 2,332 s on 16 vCPUs (AMD EPYC).", "rev-vdW-DF2 search for a saddle and its ends in our DFT code, with the learned potential PET-MAD choosing the steps, 2 runs (107 atoms): 428 to 963 s each on 16 vCPUs (AMD EPYC, Intel Xeon).", "rev-vdW-DF2 relaxation of a slab in our DFT code (84 atoms): 24 s on 16 vCPUs (AMD EPYC).", "rev-vdW-DF2 single point on a slab in our DFT code, with a search for lower electronic states, 3 runs (84 to 107 atoms): 24 to 357 s each on 16 vCPUs (AMD EPYC).", "r²SCAN+rVV10 single point on a slab in our DFT code, with a search for lower electronic states, 2 runs (84 to 107 atoms): 224 to 319 s each on 16 vCPUs (Intel Xeon).", "optB88-vdW single point on a slab in our DFT code, with a search for lower electronic states, 2 runs (84 to 107 atoms): 51 to 66 s each on 16 vCPUs (AMD EPYC).", "RPBE single point on a slab in our DFT code, with a search for lower electronic states, 2 runs (84 to 107 atoms): 64 to 134 s each on 16 vCPUs (Intel Xeon).", "searches for saddles and their ends with a learned potential, and not DFT (107 atoms): 14 s on one shared H100.", "rev-vdW-DF2 force constants of an adsorbate by finite differences in our DFT code, 4 runs (107 atoms): 506 to 2,300 s each on 16 vCPUs (AMD EPYC, Intel Xeon)."]}